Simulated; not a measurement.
{"material": "amorphous La₀.₈Y₀.₂O₁.₅ on InGaSb₂", "family": "amorphous insulators on silicon, germanium and other cubic channels", "design": {"channel": "InGaSb2", "host": "La", "guest": "Y", "share": 0.2, "nitrogen": 0}, "what": "one cell of amorphous La₀.₈Y₀.₂O₁.₅", "formula": "La29Y7O54", "method": "Quenched from the melt with the learned potential PET-MAD, which also gave the vibrations, and relaxed with its cell in r²SCAN (our DFT code). The gap with vibrations is from one snapshot, so its difference from the gap at rest is noisy. A gap is at Γ. It passes over one filled level for every 20 anions, and up to as many empty ones that are spread over fewer than ten atoms. The optical permittivity is from r²SCAN in VASP.", "check_against_measurements": {"summary": "This method failed its check, against internal photoemission from one group on 12 channels and photoemission from seven groups on silicon. Between channels, a change in the insulator's conduction edge over the channel's valence edge was 0.68 eV off (root mean square), where 0.5 was allowed and predicting no change gives 0.70. A change of insulator was 0.69 eV off for electrons, against 0.64, and 0.87 for holes, against 0.92. Without silica, both were about twice as far off as predicting no change. Against internal photoemission, the conduction edges of insulators other than silica lay 0.5 eV too low on silicon, on average, and 0.5 eV too high on germanium. Barriers for holes were 0.7 eV too high on average, and Al₂O₃'s and HfO₂'s on silicon 0.9 to 2.3 eV too high. Nine of the alloy channels weren't compared, SiGe among them. The channel's gap, which the barrier for electrons subtracts, is unchecked, as are the density, the permittivity and the bonds.", "properties": {}}, "caveats": ["By our own rule, a cell is partly crystallised if its cations' strongest Bragg peak is over half a perfect crystal's. Glassy ones have 0.15 to 0.4 of it, and some lie between.", "The hybrid's gaps of these glasses can miss those of real films by about 2 eV either way. Silica's is 9.9 eV against a measured 8.9 (Afanas'ev and Stesmans, 2000)."], "quench_ps": 13.8, "partly_crystallised": true, "density_g_cm3": 6.246, "optical_permittivity_zz": 4.287, "gap_ev": {"r2scan": 3.968, "hse06": 4.938, "dielectric_dependent_pbe0": 5.534, "dielectric_dependent_pbe0_with_vibrations": 5.155}, "cations": {"La": {"anions_around": 6.31, "median_bond_angstrom": 2.451}, "Y": {"anions_around": 6.143, "median_bond_angstrom": 2.309}}, "largest_force_left_ev_angstrom": 0.053, "structure_from_learned_potential": {"lattice_angstrom": [[11.335, 0.0, 0.0], [0.0, 11.335, 0.0], [0.0, 0.0, 11.335]], "sites_fractional": [["O", 0.9556, 0.2978, 0.5606], ["O", 0.9427, 0.1561, 0.8081], ["Y", 0.8126, 0.5017, 0.9518], ["La", 0.2542, 0.0073, 0.6981], ["O", 0.6198, 0.0129, 0.9889], ["La", 0.4843, 0.7032, 0.2134], ["La", 0.7951, 0.6718, 0.684], ["La", 0.6228, 0.3758, 0.1674], ["O", 0.618, 0.3087, 0.5614], ["O", 0.171, 0.8939, 0.8463], ["O", 0.2009, 0.2633, 0.8441], ["Y", 0.6371, 0.3506, 0.7508], ["O", 0.4764, 0.2293, 0.118], ["La", 0.4571, 0.7176, 0.6702], ["La", 0.197, 0.016, 0.2045], ["La", 0.0245, 0.8248, 0.475], ["O", 0.0426, 0.9834, 0.3354], ["O", 0.1733, 0.3994, 0.4325], ["O", 0.1506, 0.8678, 0.0783], ["La", 0.9835, 0.822, 0.9524], ["La", 0.546, 0.0501, 0.1838], ["O", 0.3502, 0.6852, 0.0481], ["O", 0.9576, 0.2158, 0.3272], ["O", 0.8148, 0.4515, 0.7561], ["O", 0.9649, 0.3687, 0.9522], ["O", 0.8196, 0.4682, 0.1432], ["O", 0.3197, 0.6003, 0.7879], ["O", 0.8772, 0.8122, 0.1307], ["O", 0.4828, 0.7482, 0.445], ["La", 0.0978, 0.1135, 0.9327], ["O", 0.2176, 0.1901, 0.0835], ["O", 0.6041, 0.5717, 0.6918], ["O", 0.3862, 0.9185, 0.1617], ["O", 0.651, 0.8528, 0.2285], ["La", 0.5806, 0.4967, 0.4704], ["Y", 0.3803, 0.2334, 0.9505], ["O", 0.4942, 0.8086, 0.8618], ["O", 0.2917, 0.1216, 0.357], ["O", 0.7297, 0.1904, 0.2066], ["La", 0.135, 0.6873, 0.7403], ["Y", 0.3308, 0.8626, 0.9741], ["O", 0.8078, 0.0329, 0.469], ["O", 0.0118, 0.6124, 0.3131], ["La", 0.3546, 0.906, 0.4324], ["La", 0.1066, 0.1742, 0.4654], ["La", 0.3067, 0.3533, 0.2306], ["O", 0.3584, 0.4189, 0.031], ["O", 0.675, 0.1503, 0.7705], ["Y", 0.5562, 0.9897, 0.7895], ["La", 0.1651, 0.4536, 0.9493], ["La", 0.4672, 0.5566, 0.9261], ["O", 0.0724, 0.0108, 0.5903], ["La", 0.7872, 0.2462, 0.4438], ["La", 0.2551, 0.6065, 0.4455], ["La", 0.4566, 0.1893, 0.4868], ["O", 0.5311, 0.0289, 0.3902], ["O", 0.4457, 0.9769, 0.6222], ["La", 0.8706, 0.9991, 0.6889], ["O", 0.4927, 0.3426, 0.3474], ["La", 0.9665, 0.3268, 0.1608], ["La", 0.812, 0.6451, 0.2651], ["O", 0.6808, 0.86, 0.6727], ["Y", 0.969, 0.3393, 0.7496], ["La", 0.157, 0.6672, 0.1681], ["La", 0.8712, 0.0154, 0.2431], ["La", 0.6633, 0.8828, 0.4605], ["O", 0.3776, 0.0467, 0.8749], ["O", 0.4504, 0.3515, 0.8036], ["O", 0.8045, 0.4543, 0.417], ["La", 0.6928, 0.8147, 0.0034], ["O", 0.2112, 0.793, 0.3426], ["La", 0.773, 0.1486, 0.9551], ["O", 0.0656, 0.6301, 0.5523], ["O", 0.8166, 0.6857, 0.8878], ["O", 0.8337, 0.9538, 0.8917], ["O", 0.2622, 0.7976, 0.5992], ["La", 0.2892, 0.3878, 0.6763], ["O", 0.2811, 0.1956, 0.5979], ["O", 0.0783, 0.6391, 0.957], ["O", 0.616, 0.5633, 0.2847], ["O", 0.9583, 0.1135, 0.0817], ["O", 0.1075, 0.4712, 0.7374], ["O", 0.1317, 0.4442, 0.1504], ["O", 0.6172, 0.6251, 0.0497], ["Y", 0.9951, 0.4775, 0.4607], ["O", 0.3954, 0.5239, 0.5587], ["O", 0.3298, 0.5644, 0.2663], ["O", 0.6721, 0.3635, 0.9521], ["O", 0.8223, 0.7473, 0.4591], ["O", 0.9554, 0.8079, 0.6963]]}, "structure_after_r2scan": {"lattice_angstrom": [[11.245, -0.045, 0.003], [-0.045, 10.614, 0.011], [0.003, 0.011, 12.283]], "sites_fractional": [["O", 0.9244, 0.2986, 0.552], ["O", 0.0429, 0.1322, 0.7518], ["Y", 0.8585, 0.5019, 0.9352], ["La", 0.2255, 0.0268, 0.7169], ["O", 0.5982, 0.0617, 0.9702], ["La", 0.4326, 0.6986, 0.2067], ["La", 0.7754, 0.6747, 0.6986], ["La", 0.6319, 0.3764, 0.1945], ["O", 0.6311, 0.3033, 0.5556], ["O", 0.1935, 0.8399, 0.8304], ["O", 0.2434, 0.3111, 0.8854], ["Y", 0.6618, 0.3511, 0.7313], ["O", 0.4902, 0.2252, 0.1384], ["La", 0.4519, 0.7334, 0.6996], ["La", 0.2172, 0.0034, 0.2107], ["La", 0.9979, 0.8499, 0.4586], ["O", 0.0398, 0.8882, 0.2767], ["O", 0.0956, 0.41, 0.3953], ["O", 0.1349, 0.9525, 0.0396], ["La", 0.9986, 0.8283, 0.938], ["La", 0.5568, 0.0458, 0.2165], ["O", 0.2687, 0.6979, 0.07], ["O", 0.9637, 0.16, 0.3353], ["O", 0.8405, 0.4674, 0.736], ["O", 0.948, 0.32, 0.9019], ["O", 0.8183, 0.4714, 0.1133], ["O", 0.3452, 0.5799, 0.8202], ["O", 0.864, 0.8041, 0.089], ["O", 0.4983, 0.7335, 0.4938], ["La", 0.0979, 0.1674, 0.961], ["O", 0.2479, 0.1898, 0.0959], ["O", 0.585, 0.5508, 0.7101], ["O", 0.399, 0.9218, 0.1406], ["O", 0.7151, 0.8866, 0.2804], ["La", 0.5837, 0.5147, 0.4652], ["Y", 0.4087, 0.2245, 0.9734], ["O", 0.4929, 0.821, 0.8749], ["O", 0.279, 0.1596, 0.3493], ["O", 0.7293, 0.1744, 0.2161], ["La", 0.1173, 0.6732, 0.7167], ["Y", 0.3226, 0.8709, 0.9656], ["O", 0.8387, 0.9882, 0.5124], ["O", 0.953, 0.6132, 0.306], ["La", 0.3418, 0.8967, 0.4754], ["La", 0.1085, 0.2038, 0.4724], ["La", 0.316, 0.3404, 0.2241], ["O", 0.414, 0.4418, 0.0443], ["O", 0.7229, 0.1586, 0.7724], ["Y", 0.5387, 0.0415, 0.7893], ["La", 0.2141, 0.511, 0.9698], ["La", 0.5391, 0.5605, 0.9284], ["O", 0.1433, 0.9743, 0.5295], ["La", 0.7801, 0.2053, 0.437], ["La", 0.2388, 0.5606, 0.4682], ["La", 0.4443, 0.214, 0.4891], ["O", 0.5264, 0.0213, 0.4103], ["O", 0.422, 0.9704, 0.6518], ["La", 0.8594, 0.0117, 0.7111], ["O", 0.508, 0.3336, 0.344], ["La", 0.9609, 0.3531, 0.2169], ["La", 0.775, 0.6712, 0.2188], ["O", 0.6713, 0.879, 0.6975], ["Y", 0.9907, 0.3351, 0.7237], ["La", 0.126, 0.6682, 0.2171], ["La", 0.8881, 0.0057, 0.2004], ["La", 0.6636, 0.8652, 0.4731], ["O", 0.3499, 0.054, 0.8791], ["O", 0.4897, 0.2565, 0.7924], ["O", 0.7899, 0.4022, 0.3553], ["La", 0.6815, 0.8497, 0.9709], ["O", 0.2648, 0.7977, 0.3267], ["La", 0.772, 0.1899, 0.9666], ["O", 0.0419, 0.6533, 0.5306], ["O", 0.7478, 0.6674, 0.8877], ["O", 0.8562, 0.991, 0.9141], ["O", 0.2745, 0.7335, 0.5992], ["La", 0.3327, 0.3829, 0.7175], ["O", 0.2722, 0.2063, 0.6018], ["O", 0.0307, 0.6093, 0.905], ["O", 0.5936, 0.5817, 0.2845], ["O", 0.9518, 0.176, 0.0949], ["O", 0.1377, 0.4547, 0.6737], ["O", 0.1253, 0.455, 0.1384], ["O", 0.5918, 0.6914, 0.0776], ["Y", 0.924, 0.5065, 0.4611], ["O", 0.3913, 0.4443, 0.5347], ["O", 0.3034, 0.5509, 0.2868], ["O", 0.6786, 0.3904, 0.9208], ["O", 0.7683, 0.6548, 0.497], ["O", 0.9463, 0.8106, 0.7317]]}, "run_times": ["r²SCAN and HSE06 on the channel's crystal in our DFT code (8 atoms): 296 s on 16 vCPUs (Intel Xeon).", "melt, quench and vibrations of the glass with PET-MAD, 6 runs (90 atoms): 1,531 to 1,682 s each on 4 vCPUs (AMD EPYC).", "r²SCAN relaxation of the glass in our DFT code, 6 runs (90 atoms): 115 to 492 s each on 16 vCPUs (AMD EPYC).", "levels of the glass in our DFT code, once with HSE06 and twice with dielectric-dependent PBE0, 6 runs (90 atoms): 257 to 524 s each on 16 vCPUs (AMD EPYC, Intel Xeon).", "melt and quench of the insulator on the channel with PET-MAD, 10 runs (250 atoms): 703 to 1,410 s each on 16 vCPUs (AMD EPYC, Intel Xeon).", "r²SCAN relaxation of the stack in our DFT code, 10 runs (250 atoms): 573 to 1,203 s each on 16 vCPUs (AMD EPYC, Intel Xeon)."]}